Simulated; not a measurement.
{"fragment": "Al(CH3CH(CH2)CH3)3Cl", "formula": "AlC12H27Cl", "abbreviations": {"CH3CH(CH2)CH3": "isobutyl, C4H9"}, "face": "θ-CuAl₂(001)", "about": "Part of a network of reactions for the thermal atomic layer deposition of CuAl2 on itself. The slab was cut from the crystal at rev-vdW-DF2's lattice (a = 6.044, c = 4.870 Å), and is 7.1 Å thick, with its lowest 55% of atoms held and Al outermost. In rev-vdW-DF2 it had the lowest surface energy of 29 endings of 9 low-index faces that aren't polar, each in its smallest cell, at chemical potentials midway between those of the film's equilibria with its two neighbouring solids. In rev-vdW-DF2's tests of this slab with Cl, CO and an adatom, a finer k-mesh than the energies' moved an energy of adsorption by up to 0.07 eV (5.8%), a wider cell (where the site was the same) by 0.02 eV (1.8%), and more held layers by 0.10 eV (8.0%), where the percentages are of those energies' mean size. The film is taken to be this form of the crystal, though it may grow in another, or be amorphous.", "method": "Plane-wave PAW DFT. rev-vdW-DF2 made the structures and vibrations, from starts that learned potentials proposed, and r²SCAN+rVV10, optB88-vdW and RPBE are single points on those structures. optB88-vdW is close kin to rev-vdW-DF2, so their agreement shows little, and RPBE has no dispersion, so it binds large fragments too weakly. A star marks what is adsorbed. Each fragment is alone in its cell on a clean face, where a film that grows is crowded and rough. Energies are electronic, with no zero-point energy unless they say so. The slab is Al80Cu30, with its lowest 60 atoms held, in a cell of 1.83 nm² by 27.5 Å, with a dipole correction. Its k-mesh is 2×2 shifted for structures and 3×3 for energies, which are extrapolated from a Gaussian smearing of 0.2 eV. Each energy had a search for lower electronic states. rev-vdW-DF2's also tested for a magnet, and the other methods have spin only where it found one. Free molecules and solids were relaxed in rev-vdW-DF2 too, in cells and meshes of their own, and each method has one cutoff for them and the slab. Atoms count as bonded within 1.22 times the sum of their covalent radii plus 0.1 Å, and hollows of different stacking aren't told apart. Wavenumbers are with the slab held still, so by the reduced mass the stretch of a bond to one of its atoms is too low, by up to about half where that atom is much the lighter.", "search": "The learned potential PET-MAD relaxed 112 starts, which were made by docking it at random sites. It then tried 96 changes to the lowest. Another learned potential relaxed 144 more starts. DFT relaxed 4 of the proposed structures.", "known_errors": ["Against 9 binding energies of H, O and small molecules on Ru, Rh and Ir, derived from measurements, the mean absolute error was 0.33 eV (29% of the mean size) in rev-vdW-DF2, 0.49 (43%) in r²SCAN+rVV10, 0.33 (29%) in optB88-vdW and 0.29 (25%) in RPBE. In rev-vdW-DF2, all of them were too strong. RPBE's error is mostly that of NH₃ and two alkanes, which it binds too weakly or not at all. In rev-vdW-DF2, 7 differences between them of over 0.2 eV (0.61 on average) were 25% off, and 100% had the right sign. So rev-vdW-DF2 missed our pass mark (0.2 eV and 25%, with differences under 50% off and 85% right in sign). Trends between faces are barely tested. No measured case had a halogen, a precursor or a large ligand, or was on Mo or a compound.", "In all 26 whole reactions that were checked against tabulated enthalpies (of metal halides, carbonyls and RuO₄), all four methods put the way from the gaseous precursor to the film too far uphill, by a mean 1.6 to 1.9 eV a molecule (47% to 57% of the mean size). Their spread doesn't show this error, and how it's shared among the steps is unknown.", "A random 75 early fragments were searched again, about three times as hard and from another seed. In rev-vdW-DF2 that found a state over 0.1 eV lower (3% of a mean formation energy) in 6 of them, by at most 0.8 eV. The larger ones among them had had about 50 to 65 starts on PET-MAD, where later ones have 112."], "first_starts_that_became_something_else_on_PET-MAD": {"Al(CH3CH(CH2)CH3)2Cl* + CH3CH(CH2)CH3*": 21, "Al(CH3CH(CH2)CH3)3* + Cl*": 10, "Al(CH3CH(CH2)CH3)2* + CH3CH(CH2)CH3* + Cl*": 1, "Al(CH3CH(CH2)CH3)* + 2 CH3CH(CH2)CH3* + Cl*": 1}, "formation_energy_eV": {"reaction": "Al(solid) + 12 CH4(g) + HCl(g) → Al(CH3CH(CH2)CH3)3Cl* + 11 H2(g)", "rev-vdW-DF2": 4.78, "r²SCAN+rVV10": 5.68, "optB88-vdW": 4.27, "RPBE": 8.45, "range": "4.18 eV, 72% of their mean size (1.41 eV without RPBE)", "signs": "agree"}, "in_rev-vdW-DF2": {"bonded": "Cl to 1 Al", "bonds_to_the_slab_Å": {"Cl41–Al(s)": [2.35]}, "own_bonds_Å": {"Al1–C2": 2.0, "C2–C5": 1.54, "C5–C7": 1.53, "C5–C11": 1.53, "Al1–C15": 2.05, "C15–C18": 1.53, "C18–C20": 1.53, "C18–C24": 1.53, "Al1–C28": 1.99, "C28–C31": 1.54, "C31–C33": 1.53, "C31–C37": 1.53, "Al1–Cl41": 2.4}, "bader_charge_e": -0.98, "bader_charges_e": {"Al1": 2.26, "C2": -0.65, "C5": 0.09, "C7": 0.01, "C11": 0.02, "C15": -0.67, "C18": 0.08, "C20": 0.02, "C24": 0.02, "C28": -0.66, "C31": 0.09, "C33": 0.03, "C37": 0.02, "Cl41": -0.88}, "work_function_eV": {"clean": 4.06, "with_it": 4.28}, "largest_move_of_a_slab_atom_Å": 0.27, "poses_and_their_eV_above_it_on_the_structures_mesh": [["Cl to 1 Al", 0.0], ["Cl to 1 Al", 0.05]], "structure_Å": "Al1 0.00 0.00 3.87; C2 0.90 -1.78 3.78; H3 1.46 -1.91 4.74; H4 1.70 -1.73 3.01; C5 0.06 -3.04 3.54; H6 -0.45 -2.93 2.56; C7 0.94 -4.30 3.45; H8 0.34 -5.20 3.20; H9 1.44 -4.49 4.41; H10 1.72 -4.18 2.68; C11 -1.03 -3.23 4.60; H12 -1.72 -2.38 4.62; H13 -0.57 -3.32 5.60; H14 -1.62 -4.14 4.41; C15 0.95 1.36 2.67; H16 0.16 2.08 2.39; H17 1.14 0.62 1.84; C18 2.25 2.03 3.12; H19 2.77 2.47 2.23; C20 1.96 3.21 4.06; H21 1.30 3.95 3.57; H22 1.46 2.87 4.97; H23 2.89 3.72 4.35; C24 3.22 1.03 3.75; H25 3.42 0.19 3.07; H26 2.81 0.61 4.69; H27 4.18 1.51 3.98; C28 -0.80 0.66 5.57; H29 -0.03 1.26 6.09; H30 -0.95 -0.23 6.22; C31 -2.11 1.47 5.52; H32 -2.88 0.85 5.04; C33 -2.60 1.82 6.93; H34 -3.56 2.36 6.91; H35 -2.74 0.91 7.54; H36 -1.86 2.46 7.45; C37 -1.96 2.75 4.69; H38 -1.16 3.39 5.09; H39 -1.72 2.53 3.64; H40 -2.90 3.34 4.69; Cl41 -1.96 -0.29 2.51; Al(s) -1.40 -0.43 0.24"}, "run_times": ["a search for a fragment's poses with the learned potential PET-MAD (151 atoms): 2,156 s on 16 vCPUs (Intel Xeon).", "relaxations with a learned potential, and not DFT (151 atoms): 58 s on one shared H100.", "rev-vdW-DF2 relaxation of a slab, 5 runs (110 to 151 atoms): 31 to 1,170 s each on 16 vCPUs (AMD EPYC, Intel Xeon).", "rev-vdW-DF2 single point on a slab, with a search for lower electronic states, 3 runs (110 to 151 atoms): 26 to 293 s each on 16 vCPUs (AMD EPYC).", "r²SCAN+rVV10 single point on a slab, with a search for lower electronic states, 2 runs (110 to 151 atoms): 165 to 384 s each on 16 vCPUs (AMD EPYC, Intel Xeon).", "optB88-vdW single point on a slab, with a search for lower electronic states, 2 runs (110 to 151 atoms): 61 to 183 s each on 16 vCPUs (AMD EPYC, Intel Xeon).", "RPBE single point on a slab, with a search for lower electronic states, 2 runs (110 to 151 atoms): 47 to 165 s each on 16 vCPUs (AMD EPYC, Intel Xeon).", "rev-vdW-DF2 force constants of an adsorbate by finite differences in the DFT code, 7 runs (151 atoms): 799 to 2,824 s each on 16 vCPUs (AMD EPYC, Intel Xeon)."]}